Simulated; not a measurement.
{"formula": "Ti3Pt2Ga3", "space_group": "P-62m", "property": "optical response and colour of a metal", "method": {"name": "r²SCAN", "program": "dft", "known_error": "In our tests on 21 metals, its reflectance near 633 nm missed the measured one by 4 percentage points in the median, but by 19 to 28 in copper, TiN and AuAl₂, and in an earlier test by 38 in VN."}, "notes": ["The spectrum is that of independent particles, without local fields or spin–orbit coupling. The free electrons' damping isn't calculated, but taken as 0.1 eV. The transitions between bands are smeared by 0.1 eV, and their lifetimes, which would smooth peaks and dips, are left out.", "A reflectance is a flat surface's at normal incidence, and the colour is that of its mirror reflection in daylight. They and ε are means over polarisations. The film is free-standing and has that mean ε, and the sunlight is AM1.5G. The sphere is far smaller than the wavelength, and a value for a range is a mean over photon energy. The dip is the lowest clear local minimum from 390 to 750 nm, and its place is only rough.", "These are the figures of the magnetic order that is given, and can change much with that order. The plasma energy and colour can be far off if the moments are false. Its magnetic order, with its orbitals, has less symmetry than the structure, and so adds to any difference between polarisations. Domains, or warmth, would average that part out.", "The lowest plasmon is taken as the first energy at which ε₁ rises through zero with an ε₂ under 2, or under 5 if that zero is sharp. The strongest peak of energy loss can lie far higher. Over 8 eV ε₁ often grazes zero, so the plasmon can be many eV wide, and another zero could have counted. Its energy hasn't been tested against measurement.", "The remaining notes are on the crystal's structure and ground state.", "r²SCAN can give a metal moments that are too large, or that the real one lacks, and can choose the wrong order."], "caution": "The crystal's structure or ground state is in some doubt; see the notes after the results.", "structure": {"cell": {"a": 7.159, "c": 2.885}, "sites": [["Ti", "3f", 0.3813, 0, 0], ["Pt", "2d", "1/3", "2/3", 0.5], ["Ga", "3g", 0.7642, 0, 0.5]], "relaxed_in": "r²SCAN", "starting_structure": "a calculated one from the Alexandria database"}, "values": {"unscreened_plasma_energy_of_free_electrons_eV": 3.19, "least_unscreened_plasma_energy_over_polarisations_eV": 2.97, "polarisation_of_plasmon_and_onset": "along c", "lowest_plasmon_eV": 14.58, "interband_onset_eV": null, "reflectance_percent": {"450 nm": 49, "550 nm": 55, "633 nm": 59, "650 nm": 59}, "permittivity_at_633_nm": {"ε1": -2.6, "ε2": 24}, "dip_in_reflectance": {"wavelength_nm": 390, "reflectance_percent": 45}, "interband_ε2": {"0.5 eV": 56, "0.75 eV": 56, "1 eV": 69, "1.25 eV": 40, "1.5 eV": 32, "2 eV": 23, "3 eV": 14, "5 eV": 13}, "plasmonic_quality_−ε1/ε2_at_633_nm": 0.11, "colour_CIELAB": {"L*": 79, "a*": 0, "b*": 6, "C*": 6}, "sunlight_absorbed_by_an_opaque_piece_percent": 40, "daylight_through_a_10_nm_film_percent": 22, "width_of_hyperbolic_range_eV": 0.0, "absorption_of_a_small_sphere_in_water_um2_per_um3": {"400 to 700 nm": 14, "700 to 1350 nm": 3.9}, "mean_interband_ε2_from_800_to_2500_nm": 51}, "ground_state": {"method": "r²SCAN", "program": "dft", "energy_above_hull_meV_per_atom": 84, "magnetic_order": "ferrimagnetic", "kind_of_order_is_decided_in_this_method": false}, "notes_on_the_results": {"notes": ["The free electrons' plasma energy is 3.19 eV (3.1 across c and 3.4 along c). The plasmon is given for light polarised along c, where the crystal conducts best. That polarisation's ε₁ first rises through zero at 0.42 eV, but with an ε₂ of 73 that is too damped to count as a plasmon. The lowest zero that is sharp, or has little loss, is the plasmon at 14.58 eV.", "Up to 8 eV, the mean ε₂ of the transitions between bands has a local peak of 69 at 1.0 eV. For light polarised along c, the ε₂ of the transitions between bands is already over 1 at 0.3 eV, the lowest energy that is looked at, so no onset is given. A clear window, in which it stays under 1 just above the plasmon, is looked for only where the plasmon lies under 5 eV.", "The absorption of a small sphere of it in water has no strong, clear peak between 0.5 and 5 eV, but rises to 41 μm² per μm³ by 5 eV. The sphere's plasmon needs ε₁ near −3.5 and a small ε₂.", "From 4.05 eV to 4.64 eV, ε₁ is negative for one polarisation and positive for another, and that is the widest of several such stretches. But to count as hyperbolic it has to be larger in size than ε₂ in both, and no such range is 0.05 eV wide. Within that stretch it comes nearest at 4.48 eV, where ε is 1.6 + 14i across c and −5.1 + 16i along c.", "The remaining notes are on the crystal's structure and ground state.", "The magnetic order is undecided, since most of the net moment is that of Ti spins, alone or in chains or layers, on which the other spins' couplings largely cancel, and no order was obtained that differs only in that these alternate.", "In its magnetic order, a distortion shifts atoms by up to 0.01 Å, which is averaged out in the structure that is given."]}, "run_times": {"this_property": ["r²SCAN single point with independent-particle optics (8 atoms, 833 k-points, 121 bands, k·p interpolation between the k-points, spin-polarised): 1.7 min on 16 vCPUs (AMD EPYC)."]}}